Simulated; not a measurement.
{"material": "amorphous Ga₀.₇Al₀.₃O₁.₅ on GaN", "family": "amorphous insulators on GaN and silicon carbide", "design": {"channel": "GaN", "host": "Ga", "guest": "Al", "share": 0.3, "nitrogen": 0}, "what": "one periodic stack of amorphous Ga₀.₇Al₀.₃O₁.₅ and GaN(0001), with two interfaces", "formula": "Al15Ga155H18N120O84", "method": "Quenched from the melt with the learned potential PET-MAD, and partly relaxed in r²SCAN with the channel's inner planes held. The barriers use this stack's line-up, HSE06 edges for the channel, and dielectric-dependent PBE0 edges for the vibrating glass. The channel is two mirrored halves, whose backs are capped with hydrogen and face each other across a gap.", "check_against_measurements": {"summary": "Barriers for holes were compared with 18 photoemission values from three groups, mostly of simple oxides on GaN. A change of insulator within one group's values was 0.63 eV off, against 1.03 eV for predicting no change, but among the metal oxides alone it was hardly better than predicting no change. Barriers for electrons failed the same check (1.6 eV off, no better than no change), and oxynitrides, the interface's own dipole and the other properties are unchecked.", "properties": {"barrier for holes": {"bar": "missed, with an error in a change of 0.63 eV, where 0.5 was allowed and predicting no change gives 1.03", "least_change_taken_as_resolved": "0.65 eV"}}, "failed": {"barrier for electrons": "an error in a change of 1.63 eV, against a bar of 0.50 and 1.60 for predicting no change"}}, "known_limit": "Against 12 measured cases on GaN and SiC, ten of this method's conduction edges were within about 0.8 eV, as often high as low. MgO's was about 3 eV too low, and that of an oxide of Al and Ti 1.5 eV too high. So a change in the barrier for electrons between insulators was no better than predicting none.", "caveats": ["By our own rule, a cell is partly crystallised if its cations' strongest Bragg peak is over half a perfect crystal's. Glassy ones have 0.15 to 0.4 of it, and some lie between.", "The hybrid's gaps of these glasses can miss those of real films by about 2 eV either way. Silica's is 9.9 eV against a measured 8.9 (Afanas'ev and Stesmans, 2000), and MgO's barriers on GaN are 2.3 eV for holes and 0.1 for electrons, against a measured 1.2 and 2.8 (Supardan and colleagues, 2019)."], "against_photoemission": "This very pair wasn't compared. In the check's Ga₂O₃ on GaN, the insulator's conduction edge over the channel's valence edge is 0.38 eV below one group's measured value, and the barrier for holes is within 0.1 eV of one group's measured value. This design may miss by another amount.", "quench_ps": 13.8, "partly_crystallised": false, "strongest_bragg_peak_of_the_cations": 0.353, "barriers_ev": {"electrons": 1.15, "holes": 1.074}, "r2scan_gap_at_one_k_point_ev": 1.591, "largest_force_left_ev_angstrom": 0.052, "structure_from_learned_potential": {"lattice_angstrom": [[9.567, 5.524, 0.0], [-9.567, 5.524, 0.0], [0.0, 0.0, 46.259]], "sites_fractional": [["Ga", 0.9984, 0.4932, 0.6046], ["Ga", 0.1653, 0.8281, 0.6054], ["Ga", 0.9949, 0.9901, 0.6056], ["Ga", 0.1705, 0.3273, 0.6048], ["Ga", 0.3323, 0.6598, 0.6083], ["Ga", 0.3305, 0.1609, 0.6048], ["Ga", 0.498, 0.4937, 0.6089], ["Ga", 0.6599, 0.8287, 0.6071], ["Ga", 0.4961, 0.9908, 0.6079], ["Ga", 0.6601, 0.325, 0.6062], ["Ga", 0.8317, 0.6567, 0.6053], ["Ga", 0.8323, 0.1608, 0.6061], ["N", 0.1656, 0.6613, 0.5932], ["N", 0.3326, 0.9949, 0.5923], ["N", 0.1612, 0.1564, 0.592], ["N", 0.3339, 0.4957, 0.5924], ["N", 0.496, 0.8271, 0.5924], ["N", 0.496, 0.3281, 0.592], ["N", 0.6654, 0.6628, 0.5945], ["N", 0.8294, 0.993, 0.5926], ["N", 0.6637, 0.1578, 0.5935], ["N", 0.831, 0.4917, 0.5914], ["N", 0.9972, 0.8257, 0.5918], ["N", 0.0007, 0.3267, 0.5924], ["Ga", 0.1673, 0.6661, 0.5507], ["Ga", 0.3339, 0.9996, 0.5504], ["Ga", 0.166, 0.1653, 0.55], ["Ga", 0.3342, 0.5003, 0.5508], ["Ga", 0.4993, 0.8327, 0.5507], ["Ga", 0.4997, 0.3335, 0.5504], ["Ga", 0.6659, 0.666, 0.5513], ["Ga", 0.8325, 0.9989, 0.5505], ["Ga", 0.6659, 0.1652, 0.5509], ["Ga", 0.8329, 0.4989, 0.5499], ["Ga", 0.9997, 0.8324, 0.55], ["Ga", 0.0001, 0.3323, 0.5502], ["N", 0.0, 0.5, 0.5366], ["N", 0.1667, 0.8333, 0.5366], ["N", 0.0, 0.0, 0.5366], ["N", 0.1667, 0.3333, 0.5366], ["N", 0.3333, 0.6667, 0.5366], ["N", 0.3333, 0.1667, 0.5366], ["N", 0.5, 0.5, 0.5366], ["N", 0.6667, 0.8333, 0.5366], ["N", 0.5, 0.0, 0.5366], ["N", 0.6667, 0.3333, 0.5366], ["N", 0.8333, 0.6667, 0.5366], ["N", 0.8333, 0.1667, 0.5366], ["Ga", 0.0, 0.5, 0.4942], ["Ga", 0.1667, 0.8333, 0.4942], ["Ga", 0.0, 0.0, 0.4942], ["Ga", 0.1667, 0.3333, 0.4942], ["Ga", 0.3333, 0.6667, 0.4942], ["Ga", 0.3333, 0.1667, 0.4942], ["Ga", 0.5, 0.5, 0.4942], ["Ga", 0.6667, 0.8333, 0.4942], ["Ga", 0.5, 0.0, 0.4942], ["Ga", 0.6667, 0.3333, 0.4942], ["Ga", 0.8333, 0.6667, 0.4942], ["Ga", 0.8333, 0.1667, 0.4942], ["N", 0.1667, 0.6667, 0.4804], ["N", 0.3333, 1.0, 0.4804], ["N", 0.1667, 0.1667, 0.4804], ["N", 0.3333, 0.5, 0.4804], ["N", 0.5, 0.8333, 0.4804], ["N", 0.5, 0.3333, 0.4804], ["N", 0.6667, 0.6667, 0.4804], ["N", 0.8333, 1.0, 0.4804], ["N", 0.6667, 0.1667, 0.4804], ["N", 0.8333, 0.5, 0.4804], ["N", 0.0, 0.8333, 0.4804], ["N", 1.0, 0.3333, 0.4804], ["Ga", 0.1667, 0.6667, 0.4381], ["Ga", 0.3333, 1.0, 0.4381], ["Ga", 0.1667, 0.1667, 0.4381], ["Ga", 0.3333, 0.5, 0.4381], ["Ga", 0.5, 0.8333, 0.4381], ["Ga", 0.5, 0.3333, 0.4381], ["Ga", 0.6667, 0.6667, 0.4381], ["Ga", 0.8333, 1.0, 0.4381], ["Ga", 0.6667, 0.1667, 0.4381], ["Ga", 0.8333, 0.5, 0.4381], ["Ga", 0.0, 0.8333, 0.4381], ["Ga", 1.0, 0.3333, 0.4381], ["N", 0.0, 0.5, 0.4243], ["N", 0.1667, 0.8333, 0.4243], ["N", 0.0, 0.0, 0.4243], ["N", 0.1667, 0.3333, 0.4243], ["N", 0.3333, 0.6667, 0.4243], ["N", 0.3333, 0.1667, 0.4243], ["N", 0.5, 0.5, 0.4243], ["N", 0.6667, 0.8333, 0.4243], ["N", 0.5, 0.0, 0.4243], ["N", 0.6667, 0.3333, 0.4243], ["N", 0.8333, 0.6667, 0.4243], ["N", 0.8333, 0.1667, 0.4243], ["Ga", 0.0, 0.5, 0.382], ["Ga", 0.1667, 0.8333, 0.382], ["Ga", 0.0, 0.0, 0.382], ["Ga", 0.1667, 0.3333, 0.382], ["Ga", 0.3333, 0.6667, 0.382], ["Ga", 0.3333, 0.1667, 0.382], ["Ga", 0.5, 0.5, 0.382], ["Ga", 0.6667, 0.8333, 0.382], ["Ga", 0.5, 0.0, 0.382], ["Ga", 0.6667, 0.3333, 0.382], ["Ga", 0.8333, 0.6667, 0.382], ["Ga", 0.8333, 0.1667, 0.382], ["N", 0.1667, 0.6667, 0.3681], ["N", 0.3333, 1.0, 0.3681], ["N", 0.1667, 0.1667, 0.3681], ["N", 0.3333, 0.5, 0.3681], ["N", 0.5, 0.8333, 0.3681], ["N", 0.5, 0.3333, 0.3681], ["N", 0.6667, 0.6667, 0.3681], ["N", 0.8333, 1.0, 0.3681], ["N", 0.6667, 0.1667, 0.3681], ["N", 0.8333, 0.5, 0.3681], ["N", 0.0, 0.8333, 0.3681], ["N", 1.0, 0.3333, 0.3681], ["H", 0.3333, 1.0, 0.3461], ["H", 0.1667, 0.1667, 0.3461], ["H", 0.3333, 0.5, 0.3461], ["H", 0.5, 0.8333, 0.3461], ["H", 0.6667, 0.6667, 0.3461], ["H", 0.6667, 0.1667, 0.3461], ["H", 0.8333, 0.5, 0.3461], ["H", 0.0, 0.8333, 0.3461], ["H", 1.0, 0.3333, 0.3461], ["Ga", 0.0058, 0.495, 0.0009], ["Ga", 0.1768, 0.831, 0.0012], ["Ga", 0.0074, 0.9999, 0.0027], ["Ga", 0.1664, 0.3285, 0.0006], ["Ga", 0.3462, 0.6664, 0.9979], ["Ga", 0.3374, 0.1693, 0.0018], ["Ga", 0.5055, 0.498, 0.0009], ["Ga", 0.6749, 0.8308, 0.0004], ["Ga", 0.5006, 0.9944, 0.9997], ["Ga", 0.6666, 0.3282, 0.0006], ["Ga", 0.8432, 0.6632, 0.0004], ["Ga", 0.832, 0.1648, 0.0005], ["N", 0.1743, 0.6602, 0.014], ["N", 0.3378, 0.0018, 0.0139], ["N", 0.1699, 0.1662, 0.0155], ["N", 0.3351, 0.4941, 0.0132], ["N", 0.5085, 0.8336, 0.0142], ["N", 0.505, 0.3333, 0.0149], ["N", 0.6748, 0.6637, 0.0144], ["N", 0.8384, 0.0008, 0.0134], ["N", 0.6661, 0.1624, 0.0144], ["N", 0.8368, 0.4943, 0.0132], ["N", 0.0075, 0.8315, 0.0145], ["N", 0.0003, 0.3284, 0.0144], ["Ga", 0.1681, 0.6654, 0.056], ["Ga", 0.3342, 0.0004, 0.0562], ["Ga", 0.1673, 0.1672, 0.057], ["Ga", 0.3334, 0.4997, 0.0556], ["Ga", 0.5008, 0.8333, 0.056], ["Ga", 0.5008, 0.3338, 0.0566], ["Ga", 0.6677, 0.6663, 0.0563], ["Ga", 0.8334, 0.0002, 0.0562], ["Ga", 0.6662, 0.1658, 0.0562], ["Ga", 0.8336, 0.4992, 0.056], ["Ga", 0.001, 0.8328, 0.0565], ["Ga", 0.0, 0.3327, 0.0564], ["N", 0.0, 0.5, 0.07], ["N", 0.1667, 0.8333, 0.07], ["N", 0.0, 0.0, 0.07], ["N", 0.1667, 0.3333, 0.07], ["N", 0.3333, 0.6667, 0.07], ["N", 0.3333, 0.1667, 0.07], ["N", 0.5, 0.5, 0.07], ["N", 0.6667, 0.8333, 0.07], ["N", 0.5, 0.0, 0.07], ["N", 0.6667, 0.3333, 0.07], ["N", 0.8333, 0.6667, 0.07], ["N", 0.8333, 0.1667, 0.07], ["Ga", 0.0, 0.5, 0.1123], ["Ga", 0.1667, 0.8333, 0.1123], ["Ga", 0.0, 0.0, 0.1123], ["Ga", 0.1667, 0.3333, 0.1123], ["Ga", 0.3333, 0.6667, 0.1123], ["Ga", 0.3333, 0.1667, 0.1123], ["Ga", 0.5, 0.5, 0.1123], ["Ga", 0.6667, 0.8333, 0.1123], ["Ga", 0.5, 0.0, 0.1123], ["Ga", 0.6667, 0.3333, 0.1123], ["Ga", 0.8333, 0.6667, 0.1123], ["Ga", 0.8333, 0.1667, 0.1123], ["N", 0.1667, 0.6667, 0.1261], ["N", 0.3333, 1.0, 0.1261], ["N", 0.1667, 0.1667, 0.1261], ["N", 0.3333, 0.5, 0.1261], ["N", 0.5, 0.8333, 0.1261], ["N", 0.5, 0.3333, 0.1261], ["N", 0.6667, 0.6667, 0.1261], ["N", 0.8333, 1.0, 0.1261], ["N", 0.6667, 0.1667, 0.1261], ["N", 0.8333, 0.5, 0.1261], ["N", 0.0, 0.8333, 0.1261], ["N", 1.0, 0.3333, 0.1261], ["Ga", 0.1667, 0.6667, 0.1684], ["Ga", 0.3333, 1.0, 0.1684], ["Ga", 0.1667, 0.1667, 0.1684], ["Ga", 0.3333, 0.5, 0.1684], ["Ga", 0.5, 0.8333, 0.1684], ["Ga", 0.5, 0.3333, 0.1684], ["Ga", 0.6667, 0.6667, 0.1684], ["Ga", 0.8333, 1.0, 0.1684], ["Ga", 0.6667, 0.1667, 0.1684], ["Ga", 0.8333, 0.5, 0.1684], ["Ga", 0.0, 0.8333, 0.1684], ["Ga", 1.0, 0.3333, 0.1684], ["N", 0.0, 0.5, 0.1823], ["N", 0.1667, 0.8333, 0.1823], ["N", 0.0, 0.0, 0.1823], ["N", 0.1667, 0.3333, 0.1823], ["N", 0.3333, 0.6667, 0.1823], ["N", 0.3333, 0.1667, 0.1823], ["N", 0.5, 0.5, 0.1823], ["N", 0.6667, 0.8333, 0.1823], ["N", 0.5, 0.0, 0.1823], ["N", 0.6667, 0.3333, 0.1823], ["N", 0.8333, 0.6667, 0.1823], ["N", 0.8333, 0.1667, 0.1823], ["Ga", 0.0, 0.5, 0.2246], ["Ga", 0.1667, 0.8333, 0.2246], ["Ga", 0.0, 0.0, 0.2246], ["Ga", 0.1667, 0.3333, 0.2246], ["Ga", 0.3333, 0.6667, 0.2246], ["Ga", 0.3333, 0.1667, 0.2246], ["Ga", 0.5, 0.5, 0.2246], ["Ga", 0.6667, 0.8333, 0.2246], ["Ga", 0.5, 0.0, 0.2246], ["Ga", 0.6667, 0.3333, 0.2246], ["Ga", 0.8333, 0.6667, 0.2246], ["Ga", 0.8333, 0.1667, 0.2246], ["N", 0.1667, 0.6667, 0.2384], ["N", 0.3333, 1.0, 0.2384], ["N", 0.1667, 0.1667, 0.2384], ["N", 0.3333, 0.5, 0.2384], ["N", 0.5, 0.8333, 0.2384], ["N", 0.5, 0.3333, 0.2384], ["N", 0.6667, 0.6667, 0.2384], ["N", 0.8333, 1.0, 0.2384], ["N", 0.6667, 0.1667, 0.2384], ["N", 0.8333, 0.5, 0.2384], ["N", 0.0, 0.8333, 0.2384], ["N", 1.0, 0.3333, 0.2384], ["H", 0.3333, 1.0, 0.2605], ["H", 0.1667, 0.1667, 0.2605], ["H", 0.3333, 0.5, 0.2605], ["H", 0.5, 0.8333, 0.2605], ["H", 0.6667, 0.6667, 0.2605], ["H", 0.6667, 0.1667, 0.2605], ["H", 0.8333, 0.5, 0.2605], ["H", 0.0, 0.8333, 0.2605], ["H", 1.0, 0.3333, 0.2605], ["Ga", 0.0237, 0.3283, 0.6584], ["O", 0.0428, 0.7991, 0.8603], ["Ga", 0.4202, 0.6647, 0.8925], ["O", 0.4466, 0.9907, 0.7568], ["Ga", 0.3401, 0.8836, 0.9314], ["Ga", 0.3161, 0.1419, 0.7173], ["O", 0.1733, 0.8029, 0.7525], ["O", 0.6243, 0.9283, 0.7419], ["O", 0.7285, 0.7493, 0.7505], ["O", 0.4895, 0.4763, 0.6477], ["O", 0.991, 0.2957, 0.8018], ["O", 0.7429, 0.7687, 0.8547], ["O", 0.6325, 0.3334, 0.7542], ["Ga", 0.8746, 0.7218, 0.842], ["O", 0.839, 0.9676, 0.7015], ["O", 0.0169, 0.329, 0.698], ["Ga", 0.2103, 0.9222, 0.8415], ["O", 0.4753, 0.3993, 0.8432], ["O", 0.1552, 0.3442, 0.7544], ["Al", 0.4894, 0.5332, 0.7069], ["O", 0.799, 0.5342, 0.8417], ["Ga", 0.5013, 0.3395, 0.9433], ["O", 0.207, 0.1702, 0.8119], ["Al", 0.9211, 0.4649, 0.8341], ["O", 0.2272, 0.6015, 0.7638], ["Ga", 0.8914, 0.8361, 0.946], ["O", 0.6286, 0.5064, 0.7173], ["O", 0.9746, 0.4565, 0.6448], ["Ga", 0.8985, 0.1824, 0.8711], ["O", 0.2975, 0.4611, 0.807], ["O", 0.63, 0.2967, 0.9608], ["O", 0.5053, 0.9992, 0.9599], ["Ga", 0.4727, 0.5506, 0.825], ["O", 0.2929, 0.5043, 0.9082], ["O", 0.0343, 0.5305, 0.8631], ["O", 0.8994, 0.8361, 0.9084], ["O", 0.907, 0.6849, 0.9609], ["O", 0.2905, 0.0096, 0.9213], ["O", 0.5432, 0.5094, 0.9607], ["O", 0.1462, 0.1401, 0.709], ["O", 0.4137, 0.8474, 0.7024], ["O", 0.5966, 0.536, 0.7965], ["O", 0.5895, 0.6986, 0.9095], ["Ga", 0.9987, 0.9605, 0.7143], ["Al", 0.5558, 0.6677, 0.9467], ["O", 0.4207, 0.6792, 0.9624], ["O", 0.98, 0.8101, 0.6967], ["Al", 0.6365, 0.5574, 0.756], ["O", 0.7663, 0.0092, 0.8907], ["O", 0.9501, 0.9371, 0.6452], ["Al", 0.6462, 0.155, 0.9449], ["O", 0.1112, 0.2827, 0.9612], ["Ga", 0.1554, 0.3109, 0.7163], ["Ga", 0.7955, 0.1841, 0.8151], ["Ga", 0.3464, 0.3216, 0.6632], ["O", 0.5979, 0.8049, 0.804], ["Al", 0.5294, 0.9968, 0.7233], ["Ga", 0.0519, 0.6578, 0.9449], ["O", 0.2109, 0.7985, 0.9637], ["Ga", 0.9789, 0.4698, 0.7112], ["O", 0.4593, 0.9638, 0.6474], ["Al", 0.1178, 0.6955, 0.875], ["O", 0.3727, 0.8072, 0.7999], ["O", 0.1199, 0.6283, 0.6986], ["O", 0.0236, 0.9437, 0.7542], ["O", 0.27, 0.9733, 0.6996], ["Ga", 0.682, 0.8279, 0.7215], ["Ga", 0.196, 0.9718, 0.7687], ["Ga", 0.0609, 0.4399, 0.7755], ["Ga", 0.6381, 0.4176, 0.8197], ["O", 0.3376, 0.6553, 0.6469], ["O", 0.0478, 0.5731, 0.8024], ["Al", 0.1983, 0.7259, 0.7858], ["O", 0.8203, 0.5957, 0.7653], ["O", 0.5686, 0.9752, 0.8513], ["Ga", 0.8245, 0.9851, 0.6618], ["Al", 0.3636, 0.2268, 0.8296], ["O", 0.19, 0.1912, 0.9095], ["Al", 0.827, 0.4723, 0.6576], ["O", 0.653, 0.0987, 0.7901], ["O", 0.3328, 0.1432, 0.7566], ["O", 0.9257, 0.4112, 0.7488], ["O", 0.4818, 0.3179, 0.9057], ["O", 0.6503, 0.8661, 0.647], ["Ga", 0.3183, 0.5005, 0.7677], ["Ga", 0.6282, 0.3332, 0.7092], ["Ga", 0.5462, 0.9094, 0.7795], ["O", 0.1559, 0.853, 0.6452], ["Ga", 0.8859, 0.7822, 0.7705], ["O", 0.0105, 0.4817, 0.9595], ["O", 0.3173, 0.4169, 0.6958], ["Ga", 0.762, 0.8852, 0.8229], ["O", 0.4501, 0.8426, 0.9053], ["O", 0.9884, 0.2834, 0.908], ["O", 0.3117, 0.0986, 0.8575], ["O", 0.329, 0.2202, 0.9637], ["O", 0.8309, 0.2797, 0.8498], ["O", 0.8855, 0.8238, 0.8087], ["Ga", 0.4307, 0.8142, 0.8371], ["Al", 0.9817, 0.3157, 0.9444], ["Ga", 0.5252, 0.1648, 0.774], ["O", 0.8157, 0.4397, 0.6948], ["O", 0.4662, 0.5395, 0.7464], ["O", 0.0923, 0.2675, 0.8586], ["O", 0.7844, 0.3729, 0.8038], ["O", 0.0314, 0.0021, 0.9624], ["O", 0.4434, 0.2715, 0.6937], ["Al", 0.5957, 0.9984, 0.888], ["O", 0.171, 0.3115, 0.6451], ["Al", 0.804, 0.4331, 0.7682], ["O", 0.6064, 0.158, 0.7087], ["Ga", 0.3347, 0.1494, 0.8967], ["Ga", 0.1309, 0.2767, 0.819], ["Al", 0.9901, 0.8081, 0.6599], ["Ga", 0.7549, 0.8362, 0.8914], ["Ga", 0.2266, 0.7929, 0.7148], ["O", 0.7189, 0.806, 0.9619], ["O", 0.1779, 0.8807, 0.8031], ["O", 0.8693, 0.1575, 0.6464], ["O", 0.6731, 0.3412, 0.6445], ["Ga", 0.4701, 0.7901, 0.6683], ["O", 0.8694, 0.6433, 0.645], ["O", 0.5538, 0.7074, 0.6954], ["Ga", 0.3254, 0.0002, 0.6609], ["O", 0.2754, 0.8075, 0.8561], ["O", 0.3132, 0.1504, 0.6451], ["O", 0.8159, 0.1937, 0.9604], ["Al", 0.1644, 0.1617, 0.9465], ["O", 0.6273, 0.1396, 0.9087], ["O", 0.1496, 0.713, 0.9121], ["O", 0.4996, 0.2285, 0.8094], ["O", 0.8569, 0.0672, 0.8323], ["Ga", 0.1713, 0.3391, 0.8938], ["O", 0.4386, 0.6596, 0.8524]]}, "structure_after_r2scan": {"lattice_angstrom": [[9.567, 5.524, 0.0], [-9.567, 5.524, 0.0], [0.0, 0.0, 46.259]], "sites_fractional": [["Ga", 0.997, 0.4985, 0.6048], ["Ga", 0.1653, 0.834, 0.6061], ["Ga", 0.9942, 0.9951, 0.6055], ["Ga", 0.1684, 0.3325, 0.6052], ["Ga", 0.3314, 0.6649, 0.6084], ["Ga", 0.3303, 0.1674, 0.6052], ["Ga", 0.4976, 0.499, 0.6083], ["Ga", 0.6586, 0.8337, 0.6069], ["Ga", 0.4952, 0.9962, 0.6078], ["Ga", 0.6599, 0.3309, 0.6062], ["Ga", 0.8322, 0.6636, 0.6053], ["Ga", 0.8318, 0.1655, 0.606], ["N", 0.1643, 0.6665, 0.5934], ["N", 0.3318, 0.0004, 0.5925], ["N", 0.1605, 0.162, 0.5923], ["N", 0.3321, 0.5003, 0.5924], ["N", 0.4948, 0.8321, 0.5923], ["N", 0.4957, 0.333, 0.5918], ["N", 0.6655, 0.6682, 0.5943], ["N", 0.8289, 0.9977, 0.5925], ["N", 0.6635, 0.1631, 0.5937], ["N", 0.8306, 0.4978, 0.5914], ["N", 0.9977, 0.8313, 0.5919], ["N", 0.9995, 0.3319, 0.5924], ["Ga", 0.1672, 0.667, 0.5509], ["Ga", 0.3337, 0.0002, 0.5505], ["Ga", 0.1659, 0.166, 0.5502], ["Ga", 0.3339, 0.5008, 0.5508], ["Ga", 0.499, 0.8332, 0.5507], ["Ga", 0.4996, 0.3339, 0.5504], ["Ga", 0.666, 0.6667, 0.5512], ["Ga", 0.8324, 0.9994, 0.5504], ["Ga", 0.6657, 0.1659, 0.551], ["Ga", 0.8329, 0.4997, 0.5499], ["Ga", 1.0, 0.833, 0.5501], ["Ga", 0.0002, 0.3331, 0.5502], ["N", 0.0, 0.5, 0.5366], ["N", 0.1667, 0.8333, 0.5366], ["N", 0.0, 0.0, 0.5366], ["N", 0.1667, 0.3333, 0.5366], ["N", 0.3333, 0.6667, 0.5366], ["N", 0.3333, 0.1667, 0.5366], ["N", 0.5, 0.5, 0.5366], ["N", 0.6667, 0.8333, 0.5366], ["N", 0.5, 0.0, 0.5366], ["N", 0.6667, 0.3333, 0.5366], ["N", 0.8333, 0.6667, 0.5366], ["N", 0.8333, 0.1667, 0.5366], ["Ga", 0.0, 0.5, 0.4942], ["Ga", 0.1667, 0.8333, 0.4942], ["Ga", 0.0, 0.0, 0.4942], ["Ga", 0.1667, 0.3333, 0.4942], ["Ga", 0.3333, 0.6667, 0.4942], ["Ga", 0.3333, 0.1667, 0.4942], ["Ga", 0.5, 0.5, 0.4942], ["Ga", 0.6667, 0.8333, 0.4942], ["Ga", 0.5, 0.0, 0.4942], ["Ga", 0.6667, 0.3333, 0.4942], ["Ga", 0.8333, 0.6667, 0.4942], ["Ga", 0.8333, 0.1667, 0.4942], ["N", 0.1667, 0.6667, 0.4804], ["N", 0.3333, 1.0, 0.4804], ["N", 0.1667, 0.1667, 0.4804], ["N", 0.3333, 0.5, 0.4804], ["N", 0.5, 0.8333, 0.4804], ["N", 0.5, 0.3333, 0.4804], ["N", 0.6667, 0.6667, 0.4804], ["N", 0.8333, 1.0, 0.4804], ["N", 0.6667, 0.1667, 0.4804], ["N", 0.8333, 0.5, 0.4804], ["N", 0.0, 0.8333, 0.4804], ["N", 1.0, 0.3333, 0.4804], ["Ga", 0.1667, 0.6667, 0.4381], ["Ga", 0.3333, 1.0, 0.4381], ["Ga", 0.1667, 0.1667, 0.4381], ["Ga", 0.3333, 0.5, 0.4381], ["Ga", 0.5, 0.8333, 0.4381], ["Ga", 0.5, 0.3333, 0.4381], ["Ga", 0.6667, 0.6667, 0.4381], ["Ga", 0.8333, 1.0, 0.4381], ["Ga", 0.6667, 0.1667, 0.4381], ["Ga", 0.8333, 0.5, 0.4381], ["Ga", 0.0, 0.8333, 0.4381], ["Ga", 1.0, 0.3333, 0.4381], ["N", 0.0, 0.5, 0.4243], ["N", 0.1667, 0.8333, 0.4243], ["N", 0.0, 0.0, 0.4243], ["N", 0.1667, 0.3333, 0.4243], ["N", 0.3333, 0.6667, 0.4243], ["N", 0.3333, 0.1667, 0.4243], ["N", 0.5, 0.5, 0.4243], ["N", 0.6667, 0.8333, 0.4243], ["N", 0.5, 0.0, 0.4243], ["N", 0.6667, 0.3333, 0.4243], ["N", 0.8333, 0.6667, 0.4243], ["N", 0.8333, 0.1667, 0.4243], ["Ga", 0.0, 0.5, 0.382], ["Ga", 0.1667, 0.8333, 0.382], ["Ga", 0.0, 0.0, 0.382], ["Ga", 0.1667, 0.3333, 0.382], ["Ga", 0.3333, 0.6667, 0.382], ["Ga", 0.3333, 0.1667, 0.382], ["Ga", 0.5, 0.5, 0.382], ["Ga", 0.6667, 0.8333, 0.382], ["Ga", 0.5, 0.0, 0.382], ["Ga", 0.6667, 0.3333, 0.382], ["Ga", 0.8333, 0.6667, 0.382], ["Ga", 0.8333, 0.1667, 0.382], ["N", 0.1667, 0.6667, 0.3681], ["N", 0.3333, 1.0, 0.3681], ["N", 0.1667, 0.1667, 0.3681], ["N", 0.3333, 0.5, 0.3681], ["N", 0.5, 0.8333, 0.3681], ["N", 0.5, 0.3333, 0.3681], ["N", 0.6667, 0.6667, 0.3681], ["N", 0.8333, 1.0, 0.3681], ["N", 0.6667, 0.1667, 0.3681], ["N", 0.8333, 0.5, 0.3681], ["N", 0.0, 0.8333, 0.3681], ["N", 1.0, 0.3333, 0.3681], ["H", 0.3333, 1.0, 0.3461], ["H", 0.1667, 0.1667, 0.3461], ["H", 0.3333, 0.5, 0.3461], ["H", 0.5, 0.8333, 0.3461], ["H", 0.6667, 0.6667, 0.3461], ["H", 0.6667, 0.1667, 0.3461], ["H", 0.8333, 0.5, 0.3461], ["H", 0.0, 0.8333, 0.3461], ["H", 1.0, 0.3333, 0.3461], ["Ga", 0.0049, 0.4998, 0.0006], ["Ga", 0.1756, 0.8354, 0.001], ["Ga", 0.0067, 0.0035, 0.0021], ["Ga", 0.1646, 0.3319, 0.0002], ["Ga", 0.3443, 0.6703, 0.9977], ["Ga", 0.3361, 0.1736, 0.0013], ["Ga", 0.5044, 0.5026, 0.0005], ["Ga", 0.6737, 0.8345, 0.0004], ["Ga", 0.4991, 0.9982, 0.9994], ["Ga", 0.6654, 0.3326, 0.0007], ["Ga", 0.8417, 0.6672, 0.9998], ["Ga", 0.8305, 0.1687, 0.0001], ["N", 0.1735, 0.6648, 0.0138], ["N", 0.3367, 0.0058, 0.0138], ["N", 0.1686, 0.1697, 0.0152], ["N", 0.3338, 0.4977, 0.013], ["N", 0.5076, 0.8375, 0.0141], ["N", 0.5036, 0.3374, 0.0148], ["N", 0.6742, 0.6674, 0.0143], ["N", 0.8378, 0.0048, 0.0132], ["N", 0.6651, 0.1662, 0.0143], ["N", 0.8362, 0.4989, 0.0131], ["N", 0.0062, 0.8349, 0.0142], ["N", 0.999, 0.3325, 0.0142], ["Ga", 0.1682, 0.6661, 0.0559], ["Ga", 0.3342, 0.001, 0.0561], ["Ga", 0.1671, 0.1675, 0.0568], ["Ga", 0.3332, 0.4999, 0.0555], ["Ga", 0.5007, 0.8339, 0.0559], ["Ga", 0.5005, 0.3342, 0.0565], ["Ga", 0.6677, 0.6666, 0.0562], ["Ga", 0.8334, 0.0008, 0.056], ["Ga", 0.6659, 0.1661, 0.0561], ["Ga", 0.8336, 0.4999, 0.0559], ["Ga", 0.0008, 0.8332, 0.0563], ["Ga", 0.9999, 0.3332, 0.0563], ["N", 0.0, 0.5, 0.07], ["N", 0.1667, 0.8333, 0.07], ["N", 0.0, 0.0, 0.07], ["N", 0.1667, 0.3333, 0.07], ["N", 0.3333, 0.6667, 0.07], ["N", 0.3333, 0.1667, 0.07], ["N", 0.5, 0.5, 0.07], ["N", 0.6667, 0.8333, 0.07], ["N", 0.5, 0.0, 0.07], ["N", 0.6667, 0.3333, 0.07], ["N", 0.8333, 0.6667, 0.07], ["N", 0.8333, 0.1667, 0.07], ["Ga", 0.0, 0.5, 0.1123], ["Ga", 0.1667, 0.8333, 0.1123], ["Ga", 0.0, 0.0, 0.1123], ["Ga", 0.1667, 0.3333, 0.1123], ["Ga", 0.3333, 0.6667, 0.1123], ["Ga", 0.3333, 0.1667, 0.1123], ["Ga", 0.5, 0.5, 0.1123], ["Ga", 0.6667, 0.8333, 0.1123], ["Ga", 0.5, 0.0, 0.1123], ["Ga", 0.6667, 0.3333, 0.1123], ["Ga", 0.8333, 0.6667, 0.1123], ["Ga", 0.8333, 0.1667, 0.1123], ["N", 0.1667, 0.6667, 0.1261], ["N", 0.3333, 1.0, 0.1261], ["N", 0.1667, 0.1667, 0.1261], ["N", 0.3333, 0.5, 0.1261], ["N", 0.5, 0.8333, 0.1261], ["N", 0.5, 0.3333, 0.1261], ["N", 0.6667, 0.6667, 0.1261], ["N", 0.8333, 1.0, 0.1261], ["N", 0.6667, 0.1667, 0.1261], ["N", 0.8333, 0.5, 0.1261], ["N", 0.0, 0.8333, 0.1261], ["N", 1.0, 0.3333, 0.1261], ["Ga", 0.1667, 0.6667, 0.1684], ["Ga", 0.3333, 1.0, 0.1684], ["Ga", 0.1667, 0.1667, 0.1684], ["Ga", 0.3333, 0.5, 0.1684], ["Ga", 0.5, 0.8333, 0.1684], ["Ga", 0.5, 0.3333, 0.1684], ["Ga", 0.6667, 0.6667, 0.1684], ["Ga", 0.8333, 1.0, 0.1684], ["Ga", 0.6667, 0.1667, 0.1684], ["Ga", 0.8333, 0.5, 0.1684], ["Ga", 0.0, 0.8333, 0.1684], ["Ga", 1.0, 0.3333, 0.1684], ["N", 0.0, 0.5, 0.1823], ["N", 0.1667, 0.8333, 0.1823], ["N", 0.0, 0.0, 0.1823], ["N", 0.1667, 0.3333, 0.1823], ["N", 0.3333, 0.6667, 0.1823], ["N", 0.3333, 0.1667, 0.1823], ["N", 0.5, 0.5, 0.1823], ["N", 0.6667, 0.8333, 0.1823], ["N", 0.5, 0.0, 0.1823], ["N", 0.6667, 0.3333, 0.1823], ["N", 0.8333, 0.6667, 0.1823], ["N", 0.8333, 0.1667, 0.1823], ["Ga", 0.0, 0.5, 0.2246], ["Ga", 0.1667, 0.8333, 0.2246], ["Ga", 0.0, 0.0, 0.2246], ["Ga", 0.1667, 0.3333, 0.2246], ["Ga", 0.3333, 0.6667, 0.2246], ["Ga", 0.3333, 0.1667, 0.2246], ["Ga", 0.5, 0.5, 0.2246], ["Ga", 0.6667, 0.8333, 0.2246], ["Ga", 0.5, 0.0, 0.2246], ["Ga", 0.6667, 0.3333, 0.2246], ["Ga", 0.8333, 0.6667, 0.2246], ["Ga", 0.8333, 0.1667, 0.2246], ["N", 0.1667, 0.6667, 0.2384], ["N", 0.3333, 1.0, 0.2384], ["N", 0.1667, 0.1667, 0.2384], ["N", 0.3333, 0.5, 0.2384], ["N", 0.5, 0.8333, 0.2384], ["N", 0.5, 0.3333, 0.2384], ["N", 0.6667, 0.6667, 0.2384], ["N", 0.8333, 1.0, 0.2384], ["N", 0.6667, 0.1667, 0.2384], ["N", 0.8333, 0.5, 0.2384], ["N", 0.0, 0.8333, 0.2384], ["N", 1.0, 0.3333, 0.2384], ["H", 0.3333, 1.0, 0.2605], ["H", 0.1667, 0.1667, 0.2605], ["H", 0.3333, 0.5, 0.2605], ["H", 0.5, 0.8333, 0.2605], ["H", 0.6667, 0.6667, 0.2605], ["H", 0.6667, 0.1667, 0.2605], ["H", 0.8333, 0.5, 0.2605], ["H", 0.0, 0.8333, 0.2605], ["H", 1.0, 0.3333, 0.2605], ["Ga", 0.0172, 0.3363, 0.6592], ["O", 0.0377, 0.8201, 0.8607], ["Ga", 0.4135, 0.6852, 0.892], ["O", 0.4397, 0.0186, 0.7561], ["Ga", 0.333, 0.8993, 0.9307], ["Ga", 0.3092, 0.1648, 0.7173], ["O", 0.165, 0.8328, 0.753], ["O", 0.6203, 0.9595, 0.7414], ["O", 0.7215, 0.7773, 0.7515], ["O", 0.4852, 0.4913, 0.6469], ["O", 0.9819, 0.3228, 0.8019], ["O", 0.7367, 0.7954, 0.8551], ["O", 0.6263, 0.3593, 0.7539], ["Ga", 0.868, 0.7472, 0.8431], ["O", 0.8331, 0.9826, 0.7011], ["O", 0.0105, 0.3493, 0.6985], ["Ga", 0.2043, 0.9449, 0.842], ["O", 0.4633, 0.4209, 0.8435], ["O", 0.1486, 0.3717, 0.7547], ["Al", 0.4804, 0.5584, 0.7078], ["O", 0.7905, 0.5592, 0.8424], ["Ga", 0.4998, 0.3495, 0.9432], ["O", 0.1979, 0.1939, 0.811], ["Al", 0.9122, 0.49, 0.834], ["O", 0.2186, 0.6296, 0.7638], ["Ga", 0.8864, 0.8431, 0.9455], ["O", 0.6215, 0.5343, 0.7179], ["O", 0.9689, 0.4637, 0.6449], ["Ga", 0.8919, 0.2049, 0.8702], ["O", 0.2876, 0.4852, 0.8071], ["O", 0.6288, 0.3077, 0.961], ["O", 0.5011, 0.0102, 0.9597], ["Ga", 0.4615, 0.5712, 0.8253], ["O", 0.2857, 0.5235, 0.907], ["O", 0.0313, 0.5524, 0.8618], ["O", 0.8921, 0.855, 0.9079], ["O", 0.9024, 0.6914, 0.96], ["O", 0.2857, 0.0272, 0.9205], ["O", 0.5387, 0.5188, 0.9603], ["O", 0.1385, 0.1621, 0.7088], ["O", 0.4063, 0.8716, 0.7022], ["O", 0.5873, 0.561, 0.7971], ["O", 0.5817, 0.7164, 0.9093], ["Ga", 0.9931, 0.9808, 0.7147], ["Al", 0.5491, 0.6762, 0.9461], ["O", 0.4136, 0.6866, 0.9618], ["O", 0.9827, 0.8322, 0.6976], ["Al", 0.6289, 0.586, 0.7566], ["O", 0.7586, 0.0314, 0.8903], ["O", 0.9481, 0.9455, 0.6451], ["Al", 0.6427, 0.1657, 0.945], ["O", 0.1066, 0.2882, 0.961], ["Ga", 0.1504, 0.3337, 0.717], ["Ga", 0.7851, 0.209, 0.8153], ["Ga", 0.3425, 0.3409, 0.6637], ["O", 0.593, 0.8381, 0.8041], ["Al", 0.5218, 0.0237, 0.7227], ["Ga", 0.0497, 0.6657, 0.9443], ["O", 0.2061, 0.8089, 0.9631], ["Ga", 0.9742, 0.4922, 0.7115], ["O", 0.4586, 0.977, 0.6475], ["Al", 0.114, 0.716, 0.8742], ["O", 0.3661, 0.8347, 0.7993], ["O", 0.1152, 0.6519, 0.6991], ["O", 0.0147, 0.9702, 0.7548], ["O", 0.2675, 0.9981, 0.6997], ["Ga", 0.6741, 0.8533, 0.7221], ["Ga", 0.1875, 0.0028, 0.7698], ["Ga", 0.0533, 0.4685, 0.776], ["Ga", 0.6295, 0.4423, 0.8203], ["O", 0.3328, 0.6715, 0.647], ["O", 0.0378, 0.602, 0.8022], ["Al", 0.1903, 0.7547, 0.7859], ["O", 0.8109, 0.6215, 0.7655], ["O", 0.5619, 0.0049, 0.8508], ["Ga", 0.8205, 0.9911, 0.6614], ["Al", 0.3534, 0.2499, 0.8292], ["O", 0.1888, 0.21, 0.9091], ["Al", 0.824, 0.4842, 0.6577], ["O", 0.6454, 0.1279, 0.7896], ["O", 0.3255, 0.1712, 0.7565], ["O", 0.9183, 0.4379, 0.749], ["O", 0.4822, 0.3376, 0.9056], ["O", 0.6471, 0.8764, 0.6461], ["Ga", 0.3101, 0.5294, 0.768], ["Ga", 0.6223, 0.3613, 0.7098], ["Ga", 0.54, 0.9395, 0.779], ["O", 0.1572, 0.8683, 0.6456], ["Ga", 0.8787, 0.8079, 0.7714], ["O", 0.0086, 0.4901, 0.9593], ["O", 0.3103, 0.4416, 0.6959], ["Ga", 0.756, 0.9108, 0.8232], ["O", 0.4449, 0.8632, 0.9046], ["O", 0.983, 0.2991, 0.9077], ["O", 0.305, 0.1225, 0.8572], ["O", 0.3267, 0.2287, 0.9636], ["O", 0.8225, 0.3042, 0.8501], ["O", 0.8791, 0.8486, 0.8095], ["Ga", 0.4291, 0.8417, 0.8361], ["Al", 0.9783, 0.3238, 0.9443], ["Ga", 0.5164, 0.1917, 0.7737], ["O", 0.8104, 0.4627, 0.695], ["O", 0.4592, 0.5695, 0.747], ["O", 0.0865, 0.2883, 0.8581], ["O", 0.7752, 0.3996, 0.8041], ["O", 0.03, 0.0086, 0.9618], ["O", 0.4366, 0.2987, 0.6945], ["Al", 0.589, 0.0211, 0.8875], ["O", 0.1672, 0.323, 0.6456], ["Al", 0.7964, 0.4599, 0.7685], ["O", 0.5955, 0.1839, 0.7076], ["Ga", 0.3342, 0.1702, 0.8962], ["Ga", 0.1211, 0.3003, 0.8183], ["Al", 0.9914, 0.8208, 0.6609], ["Ga", 0.747, 0.8588, 0.8921], ["Ga", 0.2183, 0.8169, 0.7157], ["O", 0.7138, 0.8123, 0.9617], ["O", 0.1741, 0.9101, 0.8036], ["O", 0.8684, 0.1651, 0.6462], ["O", 0.6707, 0.355, 0.6442], ["Ga", 0.4633, 0.8098, 0.6683], ["O", 0.8716, 0.6565, 0.6452], ["O", 0.5468, 0.7324, 0.6958], ["Ga", 0.3268, 0.0175, 0.6616], ["O", 0.2717, 0.8313, 0.8558], ["O", 0.3175, 0.1678, 0.6453], ["O", 0.8122, 0.2006, 0.9602], ["Al", 0.1623, 0.1695, 0.9457], ["O", 0.6179, 0.1586, 0.909], ["O", 0.1458, 0.7301, 0.9115], ["O", 0.4901, 0.2547, 0.809], ["O", 0.8508, 0.0939, 0.832], ["Ga", 0.1656, 0.3557, 0.8934], ["O", 0.4347, 0.6859, 0.8519]]}, "definitions": "The barrier for holes is the channel's valence edge less the insulator's, and that for electrons is the insulator's conduction edge less the channel's. By our own rule, the glass's valence edge passes over one filled level for every 20 anions, which in oxides usually puts it 0.2 to 0.7 eV under the highest, and with nitrogen can put it further. Its conduction edge passes over up to as many empty levels that are spread over fewer than ten atoms.", "run_times": ["r²SCAN and HSE06 on the channel's crystal (4 atoms): 11 s on 16 vCPUs (Intel Xeon).", "melt, quench and vibrations of the glass with PET-MAD, 6 runs (125 atoms): 1,262 to 3,240 s each on 4 vCPUs (AMD EPYC, Intel Xeon).", "r²SCAN relaxation of the glass in the DFT code, 6 runs (125 atoms): 113 to 561 s each on 16 vCPUs (AMD EPYC, Intel Xeon).", "levels of the glass in the DFT code, once with HSE06 and twice with dielectric-dependent PBE0, 6 runs (125 atoms): 274 to 1,217 s each on 16 vCPUs (AMD EPYC, Intel Xeon).", "melt and quench of the insulator on the channel with PET-MAD, 10 runs (302 atoms): 738 to 2,242 s each on 16 vCPUs (AMD EPYC, Intel Xeon).", "r²SCAN relaxation of the stack in the DFT code, 10 runs (392 atoms): 345 to 750 s each on 16 vCPUs (AMD EPYC, Intel Xeon)."]}